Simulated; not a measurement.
{"formula": "Rb2GaF5", "space_group": "P4/mmm", "property": "effective masses", "method": {"name": "r²SCAN without spin–orbit coupling or phonons, as the bare bands' conductivity masses, averaged over each edge's carriers at 300 K", "program": "The DFT code and BoltzTraP2 26.3.1", "known_error": "We have no test on bands as narrow as its holes', whose masses depend strongly on the functional, and whose real carriers often hop as small polarons, while in our tests the electrons' masses of 12 semiconductors were 8% off HSE06's."}, "notes": ["A carrier's mass is the harmonic mean over directions.", "The distance to the next band is the least at one k-point, among the states within 0.1 eV of the edge.", "Values are capped at 50 mₑ. A heavier mass is only rough, and the interpolation's noise can make it far too light.", "The remaining notes are on the crystal's structure and ground state.", "The gap of a halide in r²SCAN is typically 25 to 35% too narrow, by our tests."], "caution": "The crystal's structure or ground state is in some doubt; see the notes after the results.", "values": {"electron_mass_mₑ": 0.58, "electron_masses_by_direction_mₑ": {"in the ab plane": 0.57, "along c": 0.59}, "electron_density_of_states_mass_mₑ": 0.57, "effective_density_of_conduction_states_at_300_K_per_cm3": 1.1e+19, "conduction_bottom_at": "Γ", "distance_to_the_next_conduction_band_eV": 2.45, "hole_mass_mₑ": 18, "hole_masses_by_direction_mₑ": {"in the ab plane": 13, "along c": "over 50"}, "hole_density_of_states_mass_mₑ": 16, "effective_density_of_valence_states_at_300_K_per_cm3": 1.6e+21, "valence_top_at": "Z", "distance_to_the_next_valence_band_eV": 0.21}, "structure": {"cell": {"a": 6.188, "c": 3.912}, "sites": [["Rb", "2e", 0, 0.5, 0.5], ["Ga", "1a", 0, 0, 0], ["F", "1b", 0, 0, 0.5], ["F", "4j", 0.2136, 0.2136, 0]], "relaxed_in": "r²SCAN", "starting_structure": "a calculated one, made by putting other elements into a structure from the Materials Project or the Crystallography Open Database and relaxing it with the learned potential PET-OMat"}, "ground_state": {"method": "r²SCAN", "program": "dft", "energy_above_hull_meV_per_atom": 8, "magnetic_order": "none"}, "notes_on_the_results": {"notes": ["Holes, whose edge lies at Z: 12.8 mₑ in the ab plane and 75 along c, with a harmonic mean of 17.6. Their density-of-states mass, with all bands and valleys, is 15.9 mₑ. At the edge's own wavevector, the next band lies 0.22 eV lower. Among the states within 0.1 eV of the edge, that vertical distance falls to about 0.21 eV.", "The remaining notes are on the crystal's structure and ground state.", "The crystal lies 8 meV per atom above another structure of this formula, one built by analogy with a form of Rb₂CrF₅, in space group Pnma."]}, "run_times": {"this_property": ["r²SCAN single point with band energies, 3 runs (8 atoms, 72 k-points): from 9 s (bands at 48 k-points) to 10 s (bands at 134 k-points) on 4 vCPUs (AMD EPYC), summing to 28 s.", "r²SCAN single point with band energies, 2 runs (8 atoms, 72 k-points, bands at 320 k-points): 5 to 8 s each on 16 vCPUs (AMD EPYC).", "BoltzTraP2, band interpolation and Boltzmann transport (8 atoms, 7 bands, 197 irreducible k-points): 7 s on 4 vCPUs (Intel Xeon).", "Together these used 5.8 vCPU-minutes."]}}